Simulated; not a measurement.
{"formula": "SrCaLa2Ni", "space_group": "P4/mmm", "property": "plasma frequency and Fermi velocity", "method": {"name": "r²SCAN", "program": "The DFT code and BoltzTraP2 26.3.1", "known_error": "In our tests on 28 metals, its plasma frequencies missed the measured ones by 13% in the median and were mostly too high, most of all in the magnets Fe and FeSn, at 1.7 and 2.6 times the measured."}, "notes": ["BoltzTraP2 interpolated the bands from 292 irreducible k-points. The sums over the Fermi surface are at 300 K, without spin–orbit coupling. The plasma frequency is Drude's, unscreened. All electrons are taken to have one mean free path λ, which isn't calculated. Correlations that make electrons heavier are left out."], "structure": {"cell": {"a": 5.542, "c": 5.985}, "sites": [["Sr", "1a", 0, 0, 0], ["Ca", "1c", 0.5, 0.5, 0], ["La", "2e", 0, 0.5, 0.5], ["Ni", "1d", 0.5, 0.5, 0.5]], "relaxed_in": "r²SCAN", "starting_structure": "a calculated one from the Alexandria database"}, "values": {"plasma_frequency_eV": 2.82, "rms_fermi_velocity_1e5_m_per_s": 3.4, "resistivity_times_mean_free_path_1e-16_ohm_m2": 22.4, "lowest_plasma_frequency_eV": 2.74, "highest_plasma_frequency_eV": 2.86, "resistivity_times_mean_free_path_along_best_axis_1e-16_ohm_m2": 21.4, "resistivity_times_mean_free_path_along_worst_axis_1e-16_ohm_m2": 22.9}, "ground_state": {"method": "r²SCAN", "program": "dft", "energy_above_hull_meV_per_atom": 78, "magnetic_order": "none"}, "notes_on_the_results": {"notes": ["The plasma frequency is 2.86 eV in the ab plane and 2.74 along c, with a root mean square of 2.82. On their own k-mesh, these sums have 0.97 states per eV and atom at the Fermi level.", "The resistivity times λ is 22.9 × 10⁻¹⁶ Ω m² in the ab plane and 21.4 along c, with a harmonic mean of 22.4."]}, "run_times": {"this_property": ["r²SCAN single point with band energies, 2 runs (5 atoms, 250 k-points): 17 s (bands at 50 k-points) and 21 s (bands at 120 k-points) on 4 vCPUs (Intel Xeon).", "r²SCAN single point with band energies, 3 runs (5 atoms, 250 k-points): from 5 s to 7 s (both of those: bands at 320 k-points) on 16 vCPUs (AMD EPYC), summing to 19 s.", "BoltzTraP2, band interpolation and Boltzmann transport, 3 runs (5 atoms, 5 bands): from 2 s (50 irreducible k-points) to 3 s (292 irreducible k-points) on 4 vCPUs (AMD EPYC), summing to 7 s.", "Together these used 8.1 vCPU-minutes."]}}